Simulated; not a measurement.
{"formula": "NaCu3O2", "space_group": "Ibam", "property": "refractive index and optical absorption", "method": {"name": "r²SCAN by independent particles, moved to HSE06's gap, without excitons, local fields, phonons or spin–orbit coupling", "program": "dft", "known_error": "In our tests on 54 crystals with direct gaps over 1.2 eV, it missed the refractive index measured below the gap by 3% on average, while Abbe numbers were about a quarter too high, and absorption near the edge was often only half the measured."}, "notes": ["The onsets share the error of HSE06's gap. In our tests on 80 compounds of Cu or Ag, HSE06 missed the measured gap by 0.35 eV on average, and was usually too narrow.", "Coordinates of k are in the reciprocal axes of the conventional cell.", "The remaining notes are on the crystal's structure and ground state.", "r²SCAN binds monovalent Cu in oxides too weakly against divalent Cu and the metal, by about 0.1 eV for each Cu atom in our test against measurement. So it makes Cu₂O unstable against CuO and Cu, though the real one is stable.", "r²SCAN puts Cu's and Ag's filled d levels too high, so such a compound's gap is typically 0.8 to 1.5 eV too narrow, and can close."], "caution": "The crystal's structure or ground state is in some doubt; see the notes after the results.", "structure": {"cell": {"a": 5.839, "b": 9.517, "c": 5.483}, "sites": [["Na", "4a", 0, 0, 0.25], ["Cu", "4d", 0.5, 0, 0], ["Cu", "8e", 0.25, 0.25, 0.25], ["O", "8j", 0.2436, 0.1194, 0]], "relaxed_in": "r²SCAN", "starting_structure": "a calculated one from the Materials Project"}, "values": {"refractive_index_at_long_wavelengths": 2.36, "electronic_permittivity": 5.58, "refractive_index_at_589_nm": 2.56, "refractive_index_at_589_nm_by_polarisation": {"along a": 2.45, "along b": 2.51, "along c": 2.7}, "birefringence_at_long_wavelengths": 0.155, "birefringence_at_589_nm": 0.248, "abbe_number": null, "onset_of_direct_absorption_at_1_per_μm_eV": 2.45, "onset_above_band_gap_eV": 0.14, "onset_of_direct_absorption_at_10_per_μm_eV": 3.3, "direct_absorption_at_589_nm_per_μm": 0, "efficiency_of_an_ideal_solar_cell_0.5_μm_thick_by_direct_absorption_percent": 12.7}, "ground_state": {"method": "r²SCAN", "program": "dft", "energy_above_hull_meV_per_atom": 61, "magnetic_order": "none"}, "notes_on_the_results": {"notes": ["Every transition is moved up by 1.14 eV, which makes the least direct gap 2.32 eV, as in HSE06. That is also its band gap, to within 0.02 eV.", "The transition across r²SCAN's least direct gap, at a point near k = (0, 0.13, 0), is weak: its Kane energy 2|p|²/m is 0.12 eV, as a mean over polarisations (0.06 along a, 0.00 along b and 0.30 along c). That is summed over the 2 transitions within about 0.03 eV of the lowest. The first transition at that point whose mean Kane energy is 1 eV or more lies 0.47 eV higher.", "Some polarisation reaches 1 per μm at 2.35 eV, and at 2.75 eV all of them do, a spread of 0.40 eV. By axis, it is first reached at 2.75 eV along a, 2.69 eV along b and 2.35 eV along c.", "Up to 9 eV, the mean ε₂, smoothed by 0.1 eV, has peaks of 9.9 at 4.9 eV and 3.4 at 8.6 eV.", "The mean index rises by 0.1938 from 656 to 486 nm, for an Abbe number of 8.0, which doesn't count, since the crystal absorbs at or near those wavelengths.", "Sunlight (AM1.5G) offers 8.8 mA/cm² above the band gap of 2.31 eV, of which a film 500 nm thick on a mirror, with no reflection at its front, absorbs 6.9. With only the radiative loss of a perfect absorber with that gap, a film's efficiency would be 12.7%.", "The remaining notes are on the crystal's structure and ground state.", "Learned potentials relaxed some other structures of this formula and put them higher, and DFT didn't calculate them, so one may still be lower."]}, "run_times": {"this_property": ["HSE06 single point with band energies (12 atoms, 5×5×5 k-mesh, bands at 3 k-points): 13 s on 16 vCPUs (AMD EPYC).", "r²SCAN single point with independent-particle optics (12 atoms, 5×5×5 k-mesh, 113 bands, k·p interpolation between the k-points): 72 s on 4 vCPUs (Intel Xeon).", "r²SCAN single point with independent-particle optics (12 atoms, 5×5×5 k-mesh, 1 k-point for the optics, 16 empty bands): 21 s on 4 vCPUs (Intel Xeon).", "Together these used 9.7 vCPU-minutes."]}}